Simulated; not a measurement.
{"formula": "ZnGa2GeN4", "space_group": "I-42m", "property": "point defect", "of": {"defect": "Ge on Ga's site"}, "method": {"name": "r²SCAN supercell at one k-point, searched from several starting structures in PBEsol, relaxed in VASP, given its energies by single points in our DFT code, corrected for its size, and set against HSE06's band edges", "program": "VASP 6.6.1 for the supercells' structures, with our DFT code for their energies, our DFT code for the band edges and the permittivity, and pydefect 0.10.1 for the correction", "known_error": "This sort of defect wasn't checked systematically, but donors' levels deeper than 0.1 eV were 0.4 eV from measured ones on average, and anion vacancies' 0.6 eV; formation energies were 0.5 eV off for Schottky and Frenkel pairs, nearly all in halides, and a like calculation of neutral oxygen vacancies was 0.8 eV off. All those tests but the oxygen vacancies' had VASP's energies for the supercells, and not our DFT code's. The cells weren't relaxed again in our DFT code, which would usually change the energies only slightly."}, "notes": ["Charges from +1 to −1 were calculated, in a supercell of 80 atoms whose images lie 10.0 Å apart. There, at one mean-value k-point, away from Γ, VASP relaxed nine defect structures with PBEsol, and then, with r²SCAN, the best at each charge that the defect held. A relaxation stops, often at its first step in the second functional, once it is predicted to gain under 4 meV more in the first or 8 meV in the second, and that gain is counted. One that runs out of steps may have up to 50 meV left. The size correction (after Kumagai and Oba) uses a static permittivity of 9.9 to 10.1 by axis.", "The remaining notes are on the crystal's structure and ground state.", "The gap in r²SCAN is typically 20 to 30% too narrow, by our tests."], "caution": "Some of these results are doubtful; see the notes after them.", "structure": {"cell": {"a": 4.524, "c": 8.867}, "sites": [["Zn", "2a", 0, 0, 0], ["Ga", "4d", 0, 0.5, 0.25], ["Ge", "2b", 0, 0, 0.5], ["N", "8i", 0.234, 0.234, 0.3748]], "relaxed_in": "r²SCAN", "starting_structure": "a calculated one from the Alexandria database"}, "values": {"host_band_gap_eV": 2.99, "stable_charges": [1, 0], "further_charges_may_be_stable": true, "transition_levels": [{"charges": "+1/0", "above_valence_band_eV": 2.96, "below_conduction_band_eV": 0.03, "kind": "shallow donor"}], "formation_energy_with_fermi_level_at_valence_band_top_eV": {"+1": -1.67, "0": 1.29}, "formation_energy_with_fermi_level_in_mid_gap_eV": -0.18, "growth_for_these_energies": {"chemical_potentials_from_elements_at_0_K_eV": {"Ge": 0.0, "Ga": -0.63}, "in_equilibrium_with": ["the phases into which the crystal would decompose, in its place", "elemental Ge", "elemental Zn", "solid GaN from the Materials Project", "solid ZnGeN₂ from the Materials Project"]}}, "ground_state": {"method": "r²SCAN", "program": "our DFT code", "energy_above_hull_meV_per_atom": 6, "magnetic_order": "none"}, "notes_on_the_results": {"notes": ["Aligned by the mean electrostatic potential, HSE06's valence-band top lies 0.61 eV below r²SCAN's, and its conduction-band bottom 0.28 eV above r²SCAN's, whose gap is 2.11 eV with the supercell's settings. Unless it is said below, a deep level stays put while those edges move, so its depth changes by that edge's shift.", "The formation energies and levels are from single points in our DFT code with r²SCAN, at the same k-point, on the structures that VASP relaxed: the perfect cell's and the defect's at a charge of +1. The elements' energies are our DFT code's too, as the chemical potentials are. The structures, the spins, the orbitals that decide which states count and the band masses are VASP's. So are r²SCAN's own gap and band edges above.", "The level (+1/0) is shallow: no deeper state of its electron was found by a search that began in PBEsol, and a hydrogen-like model with a calculated band mass of 0.19 free-electron masses binds it by roughly 0.026 eV.", "At a charge of +1, it has 4 N at 1.88 Å, where Ga had 4 N at 1.95 Å.", "By these energies the crystal can't form from N₂ at 1000 K and 1 bar (−1.03 eV for N), so, of the growths that its competing phases allow, the one that needs the least of that gas is taken, whether or not it is the best. These energies put the crystal 6 meV per atom above its competing phases of other formulas, which is within the functional's error, so it is taken as level with them, which narrows the chemical potentials' range or fixes them.", "At a charge of −1 the extra electrons spread widely from each of the search's usual starting structures that settled in PBEsol, whose conduction band lies too low. So three distorted starting structures were relaxed again at a k-point where that band lies 1.04 eV higher. None gave a settled structure with those electrons localised in the gap. A DX centre isn't ruled out.", "With the Fermi level less than 1.67 eV above the valence-band top its energy is below zero, so it would form until it had pushed the Fermi level back.", "Only the nearest neighbours are listed, so longer bonds may be left out. HSE06 often makes so wide a gap too narrow, by a few tenths of an eV or, in the widest, by over 2 eV, so levels may lie further from one edge or both than is given, and one just inside the true gap may be missed. The edges' error also passes into the formation energies of charged states, and of those with a shallow or localised carrier."]}, "run_times": {"this_property": ["Our DFT code, r²SCAN single point, 3 runs: from 7 s (8 atoms, 5×5×5 k-mesh) to 36 s (80 atoms, 1 k-point, charged cell) on 4 vCPUs, summing to 74 s.", "Our DFT code, HSE06 single point (8 atoms, 5×5×5 k-mesh): 13 s on 16 vCPUs (AMD EPYC).", "Our DFT code, r²SCAN single point with band energies (8 atoms, 245 k-points, bands at 4 k-points): 8 s on 4 vCPUs (AMD EPYC).", "Our DFT code, r²SCAN DFPT Γ-point phonons, permittivity and Born charges with their ground state (8 atoms, 147 k-points, further k-points of its own for the field's response): 83 s on 4 vCPUs (Intel Xeon Platinum 8488C).", "pydefect, finite-size charge corrections, 8 runs: 2 to 4 s each on 4 vCPUs, summing to 19 s.", "Its runs, timed or not, include those on the perfect crystal, and any on an element, but not those behind its hull of competing phases."]}}